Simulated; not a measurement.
{"property": "migration barrier, by several methods", "host": "HfO2", "host_structure": "polar orthorhombic", "defect": "interstitial Mn", "charge": 3, "unpaired_electrons": 4, "definition": "The highest point of the lowest path that was found on which the guest can travel without end in at least one direction, counted from the defect's lowest form (a form is a relaxed local minimum), at a fixed charge and spin. As for diffusion in equilibrium, the path needn't pass through that form, though a guest that starts there has to get out of it first. The guest may take a host atom's site while that atom stays beside it (within 3.3 Å for the lowest form, unless the path has a lower one, and about 4.7 Å on the way, or 0.3 Å more in the larger cell). It leaves out the energy to form the defect, and any trapping at others. That path is r²SCAN's, for travel along [0 0 1]. A rough first look in r²SCAN tried the charges +3, +2, +1 and 0. This one was taken as the lowest of those over part of the gap. It needn't be the stable one at a given Fermi level.", "in_every_method": "The structures are r²SCAN's, in fixed supercells on the host's r²SCAN lattice, and the other methods' values are at those. A method shares the doubts of those that it builds on. There is no zero-point, thermal or spin–orbit term, and the two functionals have no added dispersion term. The number of unpaired electrons is held. A charged cell has a uniform background, and no correction, which would nearly cancel in a barrier.", "check_against_measurements": "The only measured barriers of interstitials in oxides were of H, Li and He in TiO₂, SnO₂ and In₂O₃. The methods agreed far better with each other than with those. The search can miss a lower form or path, which no later method would mend, and a measured barrier can include trapping or be along a harder direction.", "methods": [{"method": "r²SCAN", "program": "dft", "how": "Plane-wave PAW DFT, on the host's r²SCAN lattice, with the supercell fixed and all atoms free. Forms were relaxed from many starts and joined by climbing-image elastic bands, in r²SCAN at 420 eV, in 96 sites with one mean-value k-point. The search then went on from its low forms and hops in 288 sites with the Γ point. In all it took 288 relaxations and 208 bands in r²SCAN. r²SCAN's barrier is from single points on the deciding structures, at 520 eV with one mean-value k-point. Those runs were made earlier, and aren't among the times below.", "known_error": "It missed 5 measured barriers in oxides by 0.42 eV on average (at worst 1.16 too low).", "doubts": ["Some of these results are doubtful; see the notes after them."], "barrier_eV": 2.31, "notes_on_the_results": {"doubts": ["r²SCAN's barrier changed by +0.44 eV from the smaller supercell to the larger, so it may not be converged in the cell's size."]}}, {"method": "HSE06", "program": "dft", "how": "r²SCAN's value, plus the change from r²SCAN to HSE06 in self-consistent single points, in 96 sites at 520 eV with one mean-value k-point.", "known_error": "It missed 5 measured barriers in oxides by 0.44 eV on average (at worst 1.17 too low).", "doubts": ["Some of these results are doubtful; see the notes after them."], "barrier_eV": 2.33, "notes_on_the_results": {"doubts": ["r²SCAN's value in the smaller cell, where this and the later corrections are taken, differs from the larger cell's by 0.45 eV."]}}, {"method": "RPA+ on r²SCAN's orbitals", "program": "dft", "how": "r²SCAN's value, plus the change from r²SCAN to exact exchange with random-phase correlation and a local short-range correction, evaluated once on r²SCAN's orbitals. That is for the whole cell of 96 sites at 500 eV, without the cores' correlation, at the one k-point (½, ½, 0).", "known_error": "It missed 5 measured barriers in oxides by 0.47 eV on average (at worst 1.16 too low). Another k-point moved its change by up to 0.24 eV in a test with a small gap, and by 0.03 or less in four others.", "barrier_eV": 2.35, "each_run_with_its_scf": ["71.7 minutes on 60 vCPUs, with 55 GiB", "74.8 minutes on 60 vCPUs, with 56 GiB"]}, {"method": "RPA+ on HSE06's orbitals", "program": "dft", "how": "HSE06's value, plus the change from HSE06 to exact exchange with random-phase correlation and a local short-range correction, evaluated once on HSE06's orbitals. That is for the whole cell of 96 sites at 500 eV, without the cores' correlation, at the one k-point (½, ½, 0).", "known_error": "It missed 5 measured barriers in oxides by 0.47 eV on average (at worst 1.16 too low). Other k-points moved its change by up to 0.05 eV in five hops in Si and Ge.", "barrier_eV": 2.37, "each_run_with_its_scf": ["93.8 minutes on 60 vCPUs, with 76 GiB", "120.2 minutes on 60 vCPUs, with 76 GiB"]}, {"method": "CCSD(T) embedded in RPA+", "program": "dft", "how": "The value in RPA+ on HSE06's orbitals, plus the change when coupled cluster with singles, doubles and perturbative triples replaces it for a region around the defect, in the same cell and at the same k-point. It keeps about 8 to 11 virtual natural orbitals for each occupied one, with an MP2 correction for more. The rest of the crystal stays in RPA+.", "known_error": "It missed 5 measured barriers in oxides by 0.46 eV on average (at worst 1.13 too low). A larger region or more virtual orbitals moved it by up to 0.03 eV in five simple closed-shell hops.", "why_null": "It wasn't run, since a region of whole shells, with all the nearest neighbours of the atoms that change, would have over about 33 occupied orbitals, the limit that was set for these machines' memory.", "barrier_eV": null}], "structures": {"about": "r²SCAN's places in the smaller cell, in Å, of the atoms near the change, at the minimum and then at the saddle, where like atoms are paired by nearness. The saddle needn't lie beside the minimum, so the arrows needn't show a single hop, and an atom's periodic image may be nearer to the guest than the place that is shown.", "unit_cell_ang": [[5.246, 0.0, 0.0], [0.0, 5.03, 0.0], [0.0, 0.0, 5.059]], "supercell_ang": [[10.493, 0.0, 0.0], [5.246, 10.061, 0.0], [5.246, 0.0, 10.118]], "atoms": ["Mn 0.00 0.00 0.00 → 0.52 0.00 0.74", "O -4.40 -1.30 1.11 → -3.89 -1.60 0.99", "O 0.92 -1.23 1.04 → 1.40 -1.63 0.80", "O -1.72 -1.57 1.08 → -1.03 -1.05 0.96", "O 0.00 1.26 1.41 → -0.10 1.47 1.64", "O -1.32 0.82 -0.96 → -1.23 0.78 -0.96", "O 0.48 -1.17 -1.38 → 0.71 -1.23 -1.49", "Hf -3.41 -2.67 2.36 → -3.45 -2.83 2.51", "Hf -3.14 -0.29 -0.16 → -2.92 -0.25 -0.15", "Hf 1.86 -2.64 2.35 → 1.81 -2.79 2.45", "O 1.32 1.37 -0.83 → 1.33 1.32 -0.74", "Hf -0.50 -2.78 -0.16 → -0.31 -2.70 -0.23", "Hf -0.89 -0.27 2.58 → -1.00 -0.03 2.87", "O 2.79 0.73 1.62 → 2.44 0.64 1.54", "Hf 2.56 -0.27 -0.19 → 2.66 -0.38 -0.46", "Hf -5.64 -2.69 -0.19 → -5.47 -2.68 -0.20", "Hf -5.97 -0.27 2.41 → -6.04 -0.19 2.46", "O -2.57 0.71 1.67 → -2.62 0.72 1.77", "O -5.13 -3.66 1.63 → -5.18 -3.67 1.68", "O 0.10 -3.62 1.62 → 0.04 -3.61 1.62", "O -2.05 -1.60 -1.46 → -1.92 -1.70 -1.41", "O 3.53 -1.63 1.08 → 3.94 -1.34 0.90", "O -4.66 -1.30 3.66 → -4.77 -1.32 3.60", "O -4.64 -1.26 -1.45 → -4.52 -1.23 -1.50", "O -2.07 -1.66 3.64 → -2.18 -1.54 3.57", "O 0.57 -1.32 3.60 → 0.48 -1.33 3.51", "Hf -0.49 2.66 -0.25 → -0.50 2.53 -0.25", "O 1.30 -3.57 -0.90 → 1.34 -3.68 -1.01", "O -5.15 1.40 1.59 → -5.22 1.40 1.58", "O -2.49 -4.29 1.56 → -2.52 -4.31 1.55", "O -3.90 -3.63 -0.90 → -3.87 -3.71 -1.02", "Hf -0.86 -0.31 -2.85 → -0.78 -0.33 -2.72", "O 2.72 -4.29 1.60 → 2.72 -4.31 1.58", "O 3.28 -1.70 -1.48 → 3.45 -1.84 -1.59", "Hf 1.87 2.39 2.31 → 1.84 2.44 2.34", "O 3.21 -1.66 3.59 → 3.13 -1.62 3.55"]}, "run_times": ["r²SCAN single point, in the DFT code, 2 runs (97 atoms): 39 s each on 16 vCPUs (AMD EPYC).", "HSE06 single point, in the DFT code, 2 runs (97 atoms): 202 to 275 s each on 16 vCPUs (AMD EPYC).", "RPA+ single point on r²SCAN's orbitals, in the DFT code, 2 runs (97 atoms): 4,302 to 4,489 s each on 60 vCPUs (Intel Xeon).", "RPA+ single point on HSE06's orbitals, in the DFT code, 2 runs (97 atoms): 5,626 to 7,215 s each on 60 vCPUs (AMD EPYC, Intel Xeon)."]}